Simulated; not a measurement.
{"formula": "SrMg(SO4)2", "space_group": "R-3", "property": "vacancy", "of": {"defect": "Mg vacancy", "charge": 0}, "method": {"name": "r²SCAN supercell, relaxed in a fixed cell", "program": "dft", "known_error": "In 25 pure metals the vacancy's energy was 0.3 eV from the measured one on average and up to 1.1 eV off, and five vacancies other than O's in compounds with a gap were 0.2 to 1.1 eV too low; no alloy or metallic compound was checked, and of magnetic compounds only two oxides, whose O vacancies were 0.3 and 0.9 eV too high."}, "notes": ["It is in a supercell of 84 atoms that repeats every 10.2 Å.", "In the compound the chemical potential of Mg is at most its element's, and wherever it is lower, the vacancy costs less by as much.", "Only the neutral defect was calculated, though in a crystal with a gap a charged one may cost less.", "The remaining notes are on the crystal's structure and ground state.", "The gap in r²SCAN is typically 20 to 30% too narrow, by our tests."], "caution": "Some of these results are doubtful; see the notes after them.", "structure": {"cell": {"a": 4.794, "c": 21.244}, "sites": [["Sr", "3a", 0, 0, 0], ["Mg", "3b", 0, 0, 0.5], ["S", "6c", 0, 0, 0.2467], ["O", "6c", 0, 0, 0.3166], ["O", "18f", 0.0113, 0.2988, 0.2255]], "relaxed_in": "r²SCAN", "starting_structure": "a calculated one from the Alexandria database"}, "values": {"formation_energy_with_its_atom_put_in_its_element_eV": 11.2, "the_same_with_no_atom_moved_eV": 11.67, "element_as": "hcp Mg (space group P6_3/mmc)", "change_of_net_moment_muB": 2.0}, "ground_state": {"method": "r²SCAN", "program": "dft", "energy_above_hull_meV_per_atom": 20, "magnetic_order": "none"}, "notes_on_the_results": {"notes": ["Relaxing moves the nearest atoms: 6 O by 0.24 Å outwards.", "The crystal's gap in r²SCAN is 7.07 eV, and the vacancy leaves 2.0 empty states about 0.2 eV above the valence band. Its filled levels lie up to about 0.2 eV above the valence band.", "Many real oxides, nitrides and halides trap a hole on one or two anions beside a cation's vacancy, and a functional without exact exchange tends to spread it. So such a vacancy's empty levels may lie much deeper in the gap, and nothing here shows that it is a shallow acceptor.", "A learned potential (PET-OMat) gave DFT its first guess, and found no other low minimum by pushing the atoms around this vacancy. Two further starting structures for DFT had a new bond between two of the vacancy's anions. Those gave no clearly lower form."]}, "run_times": {"this_property": ["The learned potential PET-OMat, relaxations of a supercell with a vacancy (83 atoms, 1 defect position): 1.7 min on 16 vCPUs (AMD EPYC).", "r²SCAN relaxation in a fixed cell, 7 runs (9 k-points): from 11 s (84 atoms, 6 steps) to 1.9 min (83 atoms, 12 steps) on 16 vCPUs, summing to 6.1 min.", "r²SCAN single point, 14 runs (83 atoms, spin-polarised): from 12 s to 2.2 min (both of those: 9 k-points) on 16 vCPUs, summing to 10 min.", "r²SCAN single point, 2 runs (12 atoms): 7 s (63 k-points) and 10 s (189 k-points) on 4 vCPUs (Intel Xeon).", "Together these used 4.9 vCPU-hours.", "Its runs, timed or not, include those on the perfect crystal, but not any shared ones behind its element's energy."]}}